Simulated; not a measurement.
{"step": "CH3CO* → CH3C* + O*", "face": "Ir(211)", "about": "Part of a network of reactions for the thermal atomic layer deposition of Ir on itself. The slab was cut from the crystal at rev-vdW-DF2's lattice (a = 3.859 Å), and is 8.5 Å thick, with its lowest 50% of atoms held. It has (111) terraces three atoms wide, between (100) steps. In rev-vdW-DF2's tests of this slab with Cl, CO and an adatom, a finer k-mesh than the energies' moved an energy of adsorption by up to 0.008 eV (0.4%), a wider cell (where the site was the same) by 0.009 eV (0.5%), and more held layers by 0.02 eV (1.2%), where the percentages are of those energies' mean size.", "method": "Plane-wave PAW DFT in our DFT code. rev-vdW-DF2 made the structures and vibrations, from starts that learned potentials proposed, and r²SCAN+rVV10, optB88-vdW and RPBE are single points on those structures. optB88-vdW is close kin to rev-vdW-DF2, so their agreement shows little, and RPBE has no dispersion, so it binds large fragments too weakly. A star marks what is adsorbed. Each fragment is alone in its cell on a clean face, where a film that grows is crowded and rough. Energies are electronic, with no zero-point energy unless they say so. The slab is Ir72, with its lowest 36 atoms held, in a cell of 1.09 nm² by 25 Å, with a dipole correction. Its k-mesh is 2×2 shifted for structures and 3×3 shifted for energies, which are extrapolated from a Gaussian smearing of 0.2 eV. Each energy had a search for lower electronic states. rev-vdW-DF2's also tested for a magnet, and the other methods have spin only where it found one. Wavenumbers are with the slab held still, so by the reduced mass the stretch of a bond to one of its atoms is too low, by up to about half where that atom is much the lighter. Reactants and products are each at their lowest found, and apart, from runs that aren't among those timed here. Atoms count as bonded within 1.22 times the sum of their covalent radii plus 0.1 Å, and hollows of different stacking aren't told apart.", "search": "The learned potential PET-MAD began 18 scans and 40 guesses with the bonds half made, and refined the lowest, which it also tried at 24 other places. Another learned potential climbed from 32 copies of the lowest tops. DFT tried 4 of the lowest paths, and a lower one may exist. Moves between sites and conformers are taken to be faster than the step. One calculator jumped between all these structures, which is the likely cause of any warning on its trajectory's energy.", "known_errors": ["Against 15 barriers of small molecules on Ru, Rh, Ir and NiAl, derived from measurements (three are those of functionals that match molecular beams, one of them RPBE), the mean absolute error was 0.41 eV (46% of the mean size) in rev-vdW-DF2, 0.50 (55%) in r²SCAN+rVV10, 0.35 (39%) in optB88-vdW and 0.16 (18%) in RPBE. On average rev-vdW-DF2 put the 7 from the gas 0.56 eV (77%) too low, the 5 splittings on the surface 0.29 eV (31%) too low and the 3 recombinations 0.28 eV (22%) too high. In rev-vdW-DF2, 29 differences between them of over 0.2 eV (0.87 on average) were 58% off, and 86% had the right sign. So rev-vdW-DF2 missed our pass mark (0.2 eV and 25%, with differences under 50% off and 85% right in sign). RPBE met it. Trends between faces are barely tested. No measured case had a halogen, a precursor or a large ligand, or was on Mo or a silicide.", "A random 162 steps were searched again on PET-MAD alone, about three times as hard and from another seed. In rev-vdW-DF2 its top was over 0.1 eV lower (about 14% of a typical barrier) in 24, and that much higher in 11. Only 10 of the lower ones were converged saddles that lead to the products, and those were at most 0.5 eV lower.", "As a test of the program alone, VASP made r²SCAN+rVV10 single points on the same structures for 1099 steps of smaller fragments without spin. Its barriers differed from our DFT code's by a mean 0.004 eV (0.6% of their mean size), and by at most 0.03."], "outcome": "The top is a saddle that was converged on DFT's forces, with a negative curvature along its mode. DFT relaxations from its two sides gave the structures before and after it. Those could stop at 0.05 eV/Å, so either may be a shelf and no true minimum.", "top_above_the_reactants_eV": {"rev-vdW-DF2": 1.24, "r²SCAN+rVV10": 1.19, "optB88-vdW": 1.28, "RPBE": 1.58, "range": "0.39 eV, 29% of their mean size (0.09 eV without RPBE)"}, "reaction_energy_eV": {"rev-vdW-DF2": -0.32, "r²SCAN+rVV10": -0.37, "optB88-vdW": -0.26, "RPBE": -0.18, "range": "0.19 eV, 67% of their mean size (0.11 eV without RPBE)", "signs": "agree"}, "rates": {"about": "By transition-state theory, at kT/h over the highest in free energy of the top and the two sides, with no tunnelling, diffusion or count of equivalent paths. Where two fragments meet, a constant is per site, and is to be multiplied by both coverages. The adsorbate's atoms vibrate harmonically on a rigid slab, with imaginary modes and those under 50 cm⁻¹ raised to that, which understates the entropy of what is loosely bound.", "°C": [200, 300, 400], "forward": {"rev-vdW-DF2_zero_point_change_to_the_top_eV": -0.06, "rev-vdW-DF2_prefactor_over_the_top_at_300_°C_per_s": "8.8e+11", "log10_rate_constant_per_s": {"rev-vdW-DF2": [-0.7, 1.5, 3.1], "r²SCAN+rVV10": [-0.2, 2.0, 3.5], "optB88-vdW": [-1.2, 1.2, 2.8], "RPBE": [-4.3, -1.4, 0.6], "range": [4.1, 3.4, 2.9], "range_without_RPBE": [1.0, 0.8, 0.7]}}, "backward": {"rev-vdW-DF2_zero_point_change_to_the_top_eV": -0.01, "rev-vdW-DF2_prefactor_over_the_top_at_300_°C_per_s": "3.9e+12", "log10_rate_constant_per_s": {"rev-vdW-DF2": [-3.9, -1.0, 1.0], "r²SCAN+rVV10": [-3.9, -1.0, 1.0], "optB88-vdW": [-3.8, -0.9, 1.1], "RPBE": [-6.0, -2.7, -0.4], "range": [2.2, 1.8, 1.5], "range_without_RPBE": [0.1, 0.1, 0.1]}}}, "in_rev-vdW-DF2": {"apart": {"CH3CO*": "C to 1 Ir; O to 1 Ir", "CH3C*": "C to 3 Ir", "O*": "O to 2 Ir"}, "along_the_path": {"before": {"eV_against_the_top_on_the_structures_mesh": -0.75, "parting_C5–O6_Å": 1.32, "bonded": "C to 2 Ir; O to 1 Ir"}, "top": {"eV_against_the_top_on_the_structures_mesh": 0.0, "parting_C5–O6_Å": 1.87, "bonded": "C to 2 Ir; O to 2 Ir"}, "after": {"eV_against_the_top_on_the_structures_mesh": -1.06, "parting_C5–O6_Å": 3.36, "bonded": "C to 4 Ir; O to 2 Ir"}}, "at_the_top": {"bonds_to_the_slab_Å": {"C5–Ir(s)": [1.93, 2.0], "O6–Ir(s)": [1.93, 2.12]}, "own_bonds_Å": {"C1–H2": 1.1, "C1–H3": 1.1, "C1–H4": 1.1, "C1–C5": 1.48}, "bader_charge_e": -0.65, "bader_charges_e": {"C1": 0.05, "H2": 0.05, "H3": 0.05, "H4": 0.05, "C5": -0.11, "O6": -0.75}, "work_function_eV": {"clean": 5.53, "with_it": 5.22}, "d_band_centre_of_the_bonded_atoms_when_clean_eV": -2.01, "largest_move_of_a_slab_atom_Å": 0.29, "wavenumbers_cm-1": "412i 122 197 208 265 312 418 481 558 943 991 1160 1328 1381 1396 2916 2977 3017", "structure_Å": "C1 0.00 0.00 2.07; H2 -0.50 -0.50 2.91; H3 1.05 -0.34 2.01; H4 0.00 1.09 2.24; C5 -0.65 -0.32 0.79; O6 -2.45 -0.28 1.29; Ir(s) -0.29 0.10 -1.07; Ir(s) -1.71 -1.86 0.09; Ir(s) -3.90 0.10 0.07"}}, "run_times": ["a search for a fragment's poses with the learned potential PET-MAD (78 atoms): 402 s on 16 vCPUs (AMD EPYC).", "a search for a step's saddles with the learned potential PET-MAD (78 atoms): 597 s on 16 vCPUs (AMD EPYC).", "rev-vdW-DF2 search for a saddle and its ends in our DFT code, with the learned potential PET-MAD choosing the steps, 2 runs (78 atoms): 520 to 835 s each on 16 vCPUs (AMD EPYC).", "rev-vdW-DF2 relaxation of a slab in our DFT code (72 atoms): 37 s on 16 vCPUs (AMD EPYC).", "rev-vdW-DF2 single point on a slab in our DFT code, with a search for lower electronic states, 3 runs (72 to 78 atoms): 23 to 714 s each on 16 vCPUs (AMD EPYC, Intel Xeon).", "r²SCAN+rVV10 single point on a slab in our DFT code, with a search for lower electronic states, 2 runs (72 to 78 atoms): 120 to 496 s each on 16 vCPUs (AMD EPYC, Intel Xeon).", "optB88-vdW single point on a slab in our DFT code, with a search for lower electronic states, 2 runs (72 to 78 atoms): 48 to 115 s each on 16 vCPUs (AMD EPYC, Intel Xeon).", "RPBE single point on a slab in our DFT code, with a search for lower electronic states, 2 runs (72 to 78 atoms): 37 to 49 s each on 16 vCPUs (AMD EPYC).", "searches for saddles and their ends with a learned potential, and not DFT (78 atoms): 26 s on one shared H100.", "rev-vdW-DF2 force constants of an adsorbate by finite differences in our DFT code (78 atoms): 1,220 s on 16 vCPUs (AMD EPYC)."]}